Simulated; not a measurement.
{"material": "Fd-3m ScNi₂(100) on P-42₁c Pd₄S(100)", "family": "joints between two conductors", "design": {"substrate": "Pd4S", "film": "ScNi2", "fit": 1}, "method": "One abrupt interface between two stoichiometric slabs in vacuum, at 0 K, with the film strained to the substrate. Indices are on the axes of each space group's standard setting. Each crystal was relaxed beforehand in r²SCAN+rVV10 in VASP. The learned potential PET-MAD ranked its faces and endings, and with D3 chose the arrangement, and but for magnetic metals and some other magnets set the film's thinning and inner displacements and each slab's far face, which DFT holds as they are. r²SCAN+rVV10 in our DFT code (PAW, 480 eV, dipole correction) relaxed up to 6 Å on each side of the interface, and the same atoms of each slab alone, for up to three pairs of endings. The values are those of the pair with the highest work of separation less the cost of its two cuts, which is the potential's less what the bare slabs gain in DFT.", "check_against_measurements": {"summary": "The works were compared with published values for 30 pairs. The 6 pairs of solid elements, whose values rest on estimated surface energies, were 0.27 J/m² off (root mean square), but the 24 of a metal on a carbide, nitride or boride, mostly measured as liquid drops and then raised by 28% (the median by which the solid metals' calculated surface energies exceed their liquids' measured surface tensions), were 1.3 J/m² too high on average, and their differences hardly beat predicting none (1.15 against 1.26 J/m²). The work functions of 41 faces, nearly all of elements, were 0.31 eV off, and 0.11 eV too low on average. Works between other compounds, and the distance, are unchecked. About a fifth of the library was added after this comparison: most of its magnets, ordered alloys and semimetals, every crystal of over 24 atoms, and those with Pr, Nd or a noble gas.", "properties": {"work of separation": {"bar": "missed, with an error in a change of 1.18 J/m², against a bar of 0.45 and 1.44 for predicting no change", "least_change_taken_as_resolved": "1.45 J/m²"}, "contact potential": {"bar": "missed, with an error in a change of 0.41 eV, against a bar of 0.30 and 0.82 for predicting no change", "least_change_taken_as_resolved": "0.45 eV"}}}, "warnings": ["Nothing tests how far the two crystals would react in time, or whether this interface could be grown. Other faces, endings or oxygen contents can give very different values."], "caution": "Some of these results are doubtful; see the notes after them.", "substrate": {"formula": "Pd4S", "space_group": "P-42_1c", "lattice_lengths_A": [5.136, 5.136, 5.599], "face": "(100)", "cells_in_the_ending": 1, "outer_planes_before_relaxing": "Pd, Pd₂ at 0.5 Å, Pd at 1.1 Å, S at 1.8 Å", "on_the_relaxed_bare_face": "each element's outermost atom lies at a depth of 0.0 Å for Pd and 1.3 Å for S", "bare_work_function_eV": 4.89}, "film": {"formula": "ScNi2", "space_group": "Fd-3m", "lattice_lengths_A": [6.838, 6.838, 6.838], "face": "(100)", "cells_in_the_ending": 1, "outer_planes_before_relaxing": "Sc, Ni₂ at 0.9 Å, Sc at 1.7 Å, Ni₂ at 2.6 Å", "on_the_relaxed_bare_face": "each element's outermost atom lies at a depth of 0.0 Å for Sc and 0.8 Å for Ni", "note": "The lattice lengths are the unstrained crystal's, and the bare levels the strained film's.", "bare_work_function_eV": 3.34}, "fit": "5 cells of ScNi₂(100) on 4 of Pd₄S(100), with [031] along [010], in 115.0 Å² and 205 atoms; the film is strained by +3.6% and −5.0% in the plane and +1.1% along its normal", "values": {"work_of_separation_J_per_m2": 4.41, "shortest_distance_across_A": 2.41, "contact_potential_eV": -1.55}, "standard_errors": {}, "definitions": {"work_of_separation_J_per_m2": "The energy to part the interface into two relaxed slabs, with the film still strained.", "shortest_distance_across_A": "The shortest distance between an atom of the substrate and one of the film.", "contact_potential_eV": "The film's work function less the substrate's, on the bare faces that join."}, "search": ["the learned potential PET-MAD, with D3's dispersion, relaxed 128 placings of 6 pairs of endings, and has a work of separation of 4.53 J/m² for this one", "Pd₄S ends, before relaxing and in one cell of its face, in Pd, Pd₂ at 0.5 Å, Pd at 1.1 Å, S at 1.8 Å", "ScNi₂ ends, before relaxing and in one cell of its face, in Sc, Ni₂ at 0.9 Å, Sc at 1.7 Å, Ni₂ at 2.6 Å"], "other_endings": ["in the same DFT with ScNi₂ ending in Ni₂, Sc at 0.9 Å, Ni₂ at 1.7 Å, Sc at 2.6 Å, which ranks 0.38 J/m² behind: contact potential −0.55 eV and work of separation 4.00 J/m², with a bare work function of 4.33 eV for ScNi₂ and Ni–Pd nearest across (its joined cell's furthest atom, of Pd, moved 1.72 Å; less sure, for a rearranged joined cell and the start of a reaction or of mixing)", "in the same DFT with ScNi₂ ending in Ni, Sc at 0.9 Å, Ni₂ at 1.7 Å, Sc at 2.6 Å (the cut goes through a plane of Ni₂, and leaves it partly filled, with Ni), which ranks 0.54 J/m² behind: contact potential −1.04 eV and work of separation 4.10 J/m², with a bare work function of 3.85 eV for ScNi₂ and Ni–Pd nearest across (its joined cell's furthest atom, of Ni, moved 2.27 Å; less sure, for a rearranged joined cell, a rearranged bare slab and the start of a reaction or of mixing)"], "bonding": "shortest distance across 2.41 Å (Ni–Pd, the film's atom first); contacts within 1.17 times their covalent radii and 0.7 Å of both atoms' shortest: Ni–Pd 22.6 per nm² at 2.41–3.04 Å, Sc–Pd 31.3 per nm² at 2.54–3.17 Å, Sc–S 1.7 per nm² at 2.71–2.96 Å", "structure": {"cell_A": [[10.271, 0.0, 0.0], [0.0, 11.199, 0.0], [0.0, 0.0, 38.4]], "symbols": "S Pd Pd Pd Pd S Pd Pd Pd Pd S Pd Pd Pd Pd S Pd Pd Pd Pd S Pd Pd Pd Pd S Pd Pd Pd Pd S Pd Pd Pd Pd S Pd Pd Pd Pd S Pd Pd Pd Pd S Pd Pd Pd Pd S Pd Pd Pd Pd S Pd Pd Pd Pd S Pd Pd Pd Pd S Pd Pd Pd Pd S Pd Pd Pd Pd S Pd Pd Pd Pd S Pd Pd Pd Pd S Pd Pd Pd Pd S Pd Pd Pd Pd S Pd Pd Pd Pd Ni Ni Sc Ni Ni Sc Ni Ni Sc Ni Ni Sc Ni Ni Sc Ni Ni Sc Ni Ni Sc Ni Ni Sc Ni Ni Sc Ni Ni Sc Ni Ni Sc Ni Ni Sc Ni Ni Sc Ni Ni Sc Ni Ni Sc Ni Ni Sc Ni Ni Sc Ni Ni Sc Ni Ni Sc Ni Ni Sc Ni Ni Sc Ni Ni Sc Ni Ni Sc Ni Ni Sc Ni Ni Sc Ni Ni Sc Ni Ni Sc Ni Ni Sc Ni Ni Sc Ni Ni Sc Ni Ni Sc Ni Ni Sc Ni Ni Sc Ni Ni Sc Ni Ni Sc", "substrate_atoms": 100, "positions_from_the_learned_potential_A": [[2.71, 3.04, 7.16], [3.87, 4.87, 8.05], [4.48, 2.09, 8.26], [1.92, 1.23, 8.44], [1.31, 4.01, 8.72], [0.15, 0.28, 9.58], [3.54, 3.66, 10.42], [3.39, 0.85, 10.85], [0.8, 2.11, 11.0], [1.08, 4.85, 11.43], [2.59, 2.81, 12.28], [3.94, 4.72, 12.97], [4.38, 1.92, 13.4], [1.81, 0.88, 13.58], [1.38, 3.72, 14.06], [10.26, 0.07, 14.74], [3.83, 3.7, 15.59], [3.36, 0.96, 15.95], [0.66, 1.83, 16.15], [1.16, 4.67, 16.92], [2.51, 2.75, 17.28], [3.87, 4.92, 18.07], [3.7, 2.51, 19.39], [1.79, 0.91, 18.83], [10.08, 2.76, 18.64], [2.71, 8.64, 7.16], [3.87, 10.47, 8.05], [4.48, 7.69, 8.26], [1.92, 6.82, 8.44], [1.31, 9.61, 8.72], [0.15, 5.88, 9.58], [3.54, 9.26, 10.42], [3.39, 6.45, 10.85], [0.8, 7.71, 11.0], [1.08, 10.45, 11.43], [2.59, 8.41, 12.28], [3.94, 10.32, 12.97], [4.38, 7.52, 13.4], [1.81, 6.48, 13.58], [1.35, 9.3, 13.98], [0.01, 5.52, 14.78], [3.84, 9.2, 15.43], [3.27, 6.44, 15.86], [0.68, 7.39, 16.12], [1.22, 10.35, 16.54], [2.49, 8.39, 17.08], [3.8, 10.33, 17.86], [3.02, 7.21, 19.08], [0.22, 6.45, 19.14], [1.55, 9.4, 19.1], [7.85, 3.04, 7.16], [9.01, 4.87, 8.05], [9.62, 2.09, 8.26], [7.06, 1.23, 8.44], [6.44, 4.01, 8.72], [5.29, 0.28, 9.58], [8.68, 3.66, 10.42], [8.53, 0.85, 10.85], [5.93, 2.11, 11.0], [6.21, 4.85, 11.43], [7.73, 2.81, 12.28], [9.08, 4.72, 12.97], [9.51, 1.92, 13.4], [6.95, 0.88, 13.58], [6.52, 3.71, 14.03], [5.15, 0.03, 14.79], [8.88, 3.6, 15.67], [8.47, 0.72, 17.13], [6.0, 1.87, 16.17], [6.31, 4.77, 16.71], [7.64, 2.91, 17.45], [8.37, 4.8, 18.84], [9.76, 0.01, 19.42], [5.69, 0.83, 18.73], [6.04, 3.62, 19.32], [7.85, 8.64, 7.16], [9.01, 10.47, 8.05], [9.62, 7.69, 8.26], [7.06, 6.82, 8.44], [6.44, 9.61, 8.72], [5.29, 5.88, 9.58], [8.68, 9.26, 10.42], [8.53, 6.45, 10.85], [5.93, 7.71, 11.0], [6.21, 10.45, 11.43], [7.73, 8.41, 12.28], [9.08, 10.32, 12.97], [9.51, 7.52, 13.4], [6.95, 6.48, 13.58], [6.45, 9.29, 13.99], [5.15, 5.56, 14.78], [8.76, 9.63, 15.45], [8.45, 6.32, 16.06], [5.35, 7.31, 17.35], [6.25, 10.22, 16.68], [7.44, 8.23, 16.76], [7.5, 10.09, 19.16], [9.56, 8.93, 17.82], [7.68, 7.33, 18.89], [5.23, 8.86, 19.58], [3.2, 0.74, 31.24], [2.25, 2.9, 31.23], [0.67, 0.7, 30.7], [8.88, 2.39, 29.65], [0.67, 3.49, 29.65], [2.72, 1.82, 28.85], [0.16, 1.81, 27.98], [1.18, 10.79, 27.98], [1.7, 4.06, 27.16], [1.7, 1.26, 26.27], [9.92, 0.14, 26.26], [9.91, 2.94, 25.36], [3.24, 0.7, 24.57], [2.19, 2.93, 24.56], [0.71, 0.74, 23.68], [8.9, 2.4, 22.73], [0.65, 3.54, 22.81], [2.64, 2.03, 21.83], [0.25, 1.86, 21.05], [1.18, 10.82, 21.22], [1.75, 4.32, 19.65], [5.26, 7.46, 31.24], [4.3, 9.62, 31.23], [2.72, 7.42, 30.7], [0.67, 9.11, 29.65], [2.72, 10.21, 29.65], [4.78, 8.54, 28.85], [2.22, 8.53, 27.98], [3.24, 6.31, 27.98], [3.75, 10.78, 27.16], [3.75, 7.98, 26.27], [1.7, 6.86, 26.26], [1.68, 9.69, 25.39], [5.31, 7.42, 24.56], [4.27, 9.66, 24.58], [2.67, 7.4, 23.77], [0.65, 9.11, 22.88], [2.71, 10.22, 22.9], [4.71, 8.46, 22.05], [2.25, 8.46, 21.28], [3.14, 6.23, 21.3], [3.7, 10.89, 20.35], [9.37, 9.7, 31.24], [8.41, 0.66, 31.23], [6.83, 9.66, 30.7], [4.78, 0.15, 29.65], [6.83, 1.25, 29.65], [8.89, 10.78, 28.85], [6.33, 10.77, 27.98], [7.34, 8.55, 27.98], [7.86, 1.82, 27.16], [7.86, 10.22, 26.27], [5.81, 9.1, 26.26], [5.82, 0.72, 25.37], [9.39, 9.67, 24.55], [8.4, 0.72, 24.54], [6.82, 9.67, 23.7], [4.76, 0.18, 22.88], [6.84, 1.28, 22.84], [8.82, 10.92, 21.96], [6.27, 10.79, 21.19], [7.2, 8.51, 21.22], [7.88, 1.8, 19.9], [1.15, 5.22, 31.24], [0.19, 7.38, 31.23], [8.89, 5.18, 30.7], [6.83, 6.87, 29.65], [8.89, 7.97, 29.65], [0.67, 6.3, 28.85], [8.38, 6.29, 27.98], [9.4, 4.07, 27.98], [9.92, 8.54, 27.16], [9.92, 5.74, 26.27], [7.86, 4.62, 26.26], [7.86, 7.43, 25.38], [1.17, 5.18, 24.55], [0.14, 7.42, 24.55], [8.89, 5.19, 23.7], [6.84, 6.78, 22.82], [8.85, 7.97, 22.86], [0.66, 6.26, 21.89], [8.42, 6.26, 21.09], [9.49, 4.09, 21.01], [9.69, 8.61, 20.4], [7.31, 2.98, 31.24], [6.36, 5.14, 31.23], [4.78, 2.94, 30.7], [2.72, 4.63, 29.65], [4.78, 5.73, 29.65], [6.83, 4.06, 28.85], [4.27, 4.05, 27.98], [5.29, 1.83, 27.98], [5.81, 6.3, 27.16], [5.81, 3.5, 26.27], [3.75, 2.38, 26.26], [3.76, 5.16, 25.38], [7.38, 2.96, 24.52], [6.33, 5.17, 24.56], [4.79, 2.94, 23.67], [2.73, 4.57, 22.89], [4.76, 5.74, 22.89], [6.91, 4.1, 21.85], [4.33, 4.12, 21.19], [5.3, 1.87, 21.19], [5.55, 6.2, 19.91]], "relaxed_positions_A": [[2.71, 3.04, 7.16], [3.87, 4.87, 8.05], [4.48, 2.09, 8.26], [1.92, 1.23, 8.44], [1.31, 4.01, 8.72], [0.15, 0.28, 9.58], [3.54, 3.66, 10.42], [3.39, 0.85, 10.85], [0.8, 2.11, 11.0], [1.08, 4.85, 11.43], [2.59, 2.81, 12.28], [3.94, 4.72, 12.97], [4.38, 1.92, 13.4], [1.81, 0.88, 13.58], [1.38, 3.71, 14.08], [10.26, 0.06, 14.74], [3.85, 3.66, 15.57], [3.34, 0.93, 15.96], [0.64, 1.82, 16.14], [1.2, 4.67, 16.89], [2.49, 2.74, 17.27], [3.88, 4.91, 18.03], [3.64, 2.48, 19.4], [1.76, 0.88, 18.77], [10.11, 2.79, 18.65], [2.71, 8.64, 7.16], [3.87, 10.47, 8.05], [4.48, 7.69, 8.26], [1.92, 6.82, 8.44], [1.31, 9.61, 8.72], [0.15, 5.88, 9.58], [3.54, 9.26, 10.42], [3.39, 6.45, 10.85], [0.8, 7.71, 11.0], [1.08, 10.45, 11.43], [2.59, 8.41, 12.28], [3.94, 10.32, 12.97], [4.38, 7.52, 13.4], [1.81, 6.48, 13.58], [1.35, 9.3, 13.99], [-0.0, 5.52, 14.78], [3.81, 9.24, 15.42], [3.29, 6.44, 15.85], [0.69, 7.39, 16.1], [1.22, 10.31, 16.54], [2.51, 8.35, 17.09], [3.82, 10.31, 17.88], [2.9, 7.12, 19.11], [0.16, 6.34, 19.16], [1.59, 9.4, 19.1], [7.85, 3.04, 7.16], [9.01, 4.87, 8.05], [9.62, 2.09, 8.26], [7.06, 1.23, 8.44], [6.44, 4.01, 8.72], [5.29, 0.28, 9.58], [8.68, 3.66, 10.42], [8.53, 0.85, 10.85], [5.93, 2.11, 11.0], [6.21, 4.85, 11.43], [7.73, 2.81, 12.28], [9.08, 4.72, 12.97], [9.51, 1.92, 13.4], [6.95, 0.88, 13.58], [6.54, 3.69, 14.07], [5.14, 0.03, 14.76], [8.94, 3.71, 15.72], [8.46, 0.73, 17.16], [5.98, 1.84, 16.21], [6.29, 4.8, 16.71], [7.63, 2.93, 17.44], [8.29, 4.77, 18.88], [9.75, -0.01, 19.44], [5.7, 0.81, 18.79], [5.99, 3.57, 19.33], [7.85, 8.64, 7.16], [9.01, 10.47, 8.05], [9.62, 7.69, 8.26], [7.06, 6.82, 8.44], [6.44, 9.61, 8.72], [5.29, 5.88, 9.58], [8.68, 9.26, 10.42], [8.53, 6.45, 10.85], [5.93, 7.71, 11.0], [6.21, 10.45, 11.43], [7.73, 8.41, 12.28], [9.08, 10.32, 12.97], [9.51, 7.52, 13.4], [6.95, 6.48, 13.58], [6.44, 9.29, 13.98], [5.16, 5.55, 14.76], [8.75, 9.62, 15.47], [8.4, 6.41, 16.02], [5.31, 7.36, 17.38], [6.26, 10.25, 16.66], [7.41, 8.27, 16.83], [7.48, 10.06, 19.17], [9.57, 8.88, 17.85], [7.62, 7.31, 18.93], [5.18, 8.84, 19.65], [3.23, 0.74, 31.28], [2.27, 2.9, 31.28], [0.69, 0.7, 30.74], [8.91, 2.39, 29.69], [0.69, 3.5, 29.69], [2.75, 1.82, 28.9], [0.18, 1.81, 28.02], [1.2, 10.79, 28.02], [1.72, 4.06, 27.21], [1.72, 1.26, 26.31], [9.94, 0.14, 26.31], [9.93, 2.94, 25.41], [3.26, 0.72, 24.6], [2.19, 2.93, 24.59], [0.71, 0.72, 23.71], [8.93, 2.39, 22.72], [0.65, 3.55, 22.82], [2.65, 2.03, 21.92], [0.28, 1.85, 21.04], [1.19, 10.82, 21.22], [1.8, 4.34, 19.67], [5.28, 7.46, 31.28], [4.32, 9.62, 31.28], [2.74, 7.42, 30.74], [0.69, 9.11, 29.69], [2.75, 10.21, 29.69], [4.8, 8.54, 28.9], [2.24, 8.53, 28.02], [3.26, 6.31, 28.02], [3.77, 10.78, 27.21], [3.78, 7.98, 26.31], [1.72, 6.86, 26.31], [1.71, 9.69, 25.44], [5.33, 7.41, 24.6], [4.28, 9.67, 24.61], [2.69, 7.41, 23.82], [0.68, 9.1, 22.87], [2.72, 10.24, 22.92], [4.76, 8.45, 22.12], [2.31, 8.48, 21.28], [3.17, 6.27, 21.35], [3.71, 10.93, 20.34], [9.39, 9.7, 31.28], [8.43, 0.66, 31.28], [6.85, 9.66, 30.74], [4.8, 0.15, 29.69], [6.85, 1.26, 29.69], [8.91, 10.78, 28.9], [6.35, 10.77, 28.02], [7.36, 8.55, 28.02], [7.88, 1.82, 27.21], [7.88, 10.22, 26.31], [5.83, 9.1, 26.31], [5.83, 0.72, 25.42], [9.42, 9.67, 24.57], [8.41, 0.72, 24.56], [6.85, 9.67, 23.74], [4.79, 0.18, 22.9], [6.85, 1.3, 22.84], [8.83, 10.9, 21.97], [6.3, 10.79, 21.19], [7.21, 8.51, 21.23], [7.89, 1.79, 19.88], [1.17, 5.22, 31.28], [0.21, 7.38, 31.28], [8.91, 5.18, 30.74], [6.85, 6.87, 29.69], [8.91, 7.97, 29.69], [0.69, 6.3, 28.9], [8.4, 6.29, 28.02], [9.42, 4.07, 28.02], [9.94, 8.54, 27.21], [9.94, 5.74, 26.31], [7.88, 4.62, 26.31], [7.88, 7.42, 25.42], [1.19, 5.18, 24.59], [0.14, 7.43, 24.59], [8.9, 5.18, 23.73], [6.88, 6.77, 22.84], [8.87, 7.98, 22.87], [0.71, 6.23, 21.94], [8.44, 6.26, 21.1], [9.5, 4.09, 20.99], [9.73, 8.55, 20.39], [7.33, 2.98, 31.28], [6.38, 5.14, 31.28], [4.8, 2.94, 30.74], [2.74, 4.63, 29.69], [4.8, 5.73, 29.69], [6.85, 4.06, 28.9], [4.29, 4.05, 28.02], [5.31, 1.83, 28.02], [5.83, 6.3, 27.21], [5.83, 3.5, 26.31], [3.77, 2.38, 26.31], [3.78, 5.16, 25.43], [7.4, 2.95, 24.55], [6.35, 5.18, 24.6], [4.84, 2.95, 23.71], [2.76, 4.58, 22.92], [4.8, 5.73, 22.91], [6.93, 4.1, 21.83], [4.33, 4.11, 21.21], [5.29, 1.87, 21.21], [5.48, 6.14, 19.85]], "largest_force_eV_per_A": 0.024}, "notes_on_the_results": {"warnings": ["The joined cell has rearranged, moving an atom of Pd in Pd₄S by 2.1 Å, and another search could end elsewhere.", "The crystals have begun to react or mix, and the values include that. These atoms have lost at least half of their shortest bonds to their own crystal, and are bonded to the other: 1 Pd of Pd₄S (from S to Ni) and 1 Pd of Pd₄S (from S to Sc)."]}, "run_times": ["structure search with the learned potential PET-MAD and D3 (205 atoms): 1,007 s on 16 vCPUs (AMD EPYC).", "r²SCAN+rVV10 relaxation of a slab in our DFT code, 7 runs (100 to 205 atoms): 154 to 1,799 s each on 16 vCPUs (Intel Xeon).", "r²SCAN+rVV10 single point of a slab in our DFT code, 3 runs (205 atoms): 601 to 1,276 s each on 60 vCPUs (AMD EPYC, Intel Xeon).", "r²SCAN+rVV10 single point of a slab in our DFT code, 4 runs (100 to 105 atoms): 298 to 465 s each on 16 vCPUs (Intel Xeon)."]}